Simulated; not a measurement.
{"formula": "La12Co6Ag", "space_group": "Im-3", "property": "relaxed structure and formation energy", "method": {"name": "r²SCAN", "program": "dft", "known_error": "On magnetic metals in our tests, it missed measured formation enthalpies by 0.08 eV per atom and volumes by 2% on average. Its competing phases and elements may have used any of our builds. Put on one zero, their energies agreed within 0.13 meV per atom in nine of ten, but about one magnetic run in fifty ended in another state."}, "notes": ["A learned potential took the relaxation's first steps, and DFT finished it. No distortion of lower symmetry was looked for, except any that an order of spins or orbitals brings, so the crystal may be unstable against one.", "The hull is built from a list of measured and predicted phases of these elements, in the same method. Most of those were relaxed by a learned potential and then loosely by DFT, which in a few left the potential's cell as it was.", "In our tests the cohesive energies of 22 transition metals missed by 0.4 eV per atom on average, and a compound carries its elements' errors in proportion.", "The states at the Fermi level are averaged over about 0.1 eV.", "The formation energy is relative to double hcp La, ferromagnetic fcc Co (lower in r²SCAN than its usual form) and fcc Ag.", "Our list of phases has no other structure of this formula, so none was compared.", "r²SCAN puts the magnetic metals Cr, Fe and Co too low in energy beside many of their compounds, so one that has been made can seem unstable, most of all where that element is among its competing phases. In our tests, the formation energies of CoSb, Co₂P, Zr₂Co, HfCo₂, FeGe, FeSi and Cr₃Si lay about 0.1 to 0.2 eV per atom above measured ones, but those of Pt's alloys with Cr or Fe (CrPt₃, FePt, FePt₃ and Fe₃Pt) lay about as far below.", "r²SCAN can give a metal moments that are too large, or that the real one lacks, and can choose the wrong order."], "caution": "Some of these results are doubtful; see the notes after them.", "structure": {"cell": {"a": 10.163}, "sites": [["La", "24g", 0, 0.193, 0.31], ["Co", "12e", 0.1115, 0, 0.5], ["Ag", "2a", 0, 0, 0]], "relaxed_in": "r²SCAN", "before_relaxation": {"source": "a calculated one from the Alexandria database", "space_group": "Im-3", "cell": {"a": 10.124}, "sites": [["La", "24g", 0, 0.1902, 0.3121], ["Co", "12e", 0.121, 0, 0.5], ["Ag", "2a", 0, 0, 0]]}}, "values": {"formation_energy_eV_per_atom": -0.021, "energy_above_hull_meV_per_atom": 61, "cohesive_energy_eV_per_atom": 4.15, "band_gap_eV": 0.0, "states_at_fermi_level_per_eV_per_atom": 0.9, "unenhanced_sommerfeld_coefficient_mJ_per_K2_per_mol_of_atoms": 2.13, "density_g_per_cm3": 6.73, "volume_Å3_per_atom": 27.62, "magnetic_order": "ferrimagnetic", "kind_of_order_is_decided_in_this_method": true, "net_moment_μB_per_formula_unit": 0.67, "dimensions_of_bonding": 3, "is_polar": false, "nearest_neighbours_Å": {"Co–Co": 2.27, "La–Co": 2.77, "La–Ag": 3.71}, "neighbours": {"La": "3 Co (1 at 2.77 and 2 at 2.98 Å), 10 La at 3.67 to 3.92 Å and 1 Ag at 3.71 Å [1 more Co at 3.72 Å]", "Co": "1 Co at 2.27 Å and 6 La (2 at 2.77 and 4 at 2.98 Å)", "Ag": "12 La at 3.71 Å [icosahedron]"}, "lowest_mixture_of_other_formulas": [{"formula": "LaCo", "space_group": "P6_3/mmc", "share_of_atoms": 0.456, "formation_energy_eV_per_atom": -0.07, "structure_is_from": "our own calculations"}, {"formula": "La4Co", "space_group": "I4_1/amd", "share_of_atoms": 0.439, "formation_energy_eV_per_atom": -0.05, "structure_is_from": "Alexandria"}, {"formula": "LaAg", "space_group": "Pnma", "share_of_atoms": 0.105, "formation_energy_eV_per_atom": -0.268, "structure_is_by_analogy": true}], "energy_above_that_mixture_meV_per_atom": 61}, "notes_on_the_results": {"notes": ["The relaxed crystal is itself among the listed phases, one from Alexandria.", "A non-collinear magnetic order, of which none was calculated, is likely to be lower.", "In its magnetic order, a distortion strains the crystal by up to 0.3% and shifts atoms by up to 0.01 Å, which is averaged out in the structure that is given."]}, "run_times": {"relaxation_and_ground_state": ["The learned potential PET-OMat, first guess at the structure, which DFT may not use (19 atoms): 7 s on 4 vCPUs (AMD EPYC).", "r²SCAN single point, 2 runs (19 atoms): 21 s (5×5×5 k-mesh, light settings) and 26 s (3×3×3 k-mesh, spin-polarised) on 4 vCPUs (AMD EPYC).", "r²SCAN single point, 13 runs (spin-polarised): from 16 s (19 atoms, 5×5×5 k-mesh, light settings) to 3.6 min (38 atoms, 108 k-points) on 16 vCPUs, summing to 12 min.", "r²SCAN relaxation, 2 runs (19 atoms, spin-polarised, 5 steps): 37 s (5×5×5 k-mesh) and 2.0 min (6×6×6 k-mesh) on 16 vCPUs (AMD EPYC).", "r²SCAN single point, 3 runs (spin-polarised, light settings): from 2.8 min to 7.2 min (both of those: 19 atoms, 5×5×5 k-mesh) on 16 vCPUs (AMD EPYC), summing to 14 min.", "r²SCAN single point with band energies (19 atoms, 6×6×6 k-mesh, bands at 107 k-points, spin-polarised): 2.1 min on 16 vCPUs (AMD EPYC).", "Together these used 8.2 vCPU-hours."]}}